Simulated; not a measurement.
{"formula": "K5CdF8", "space_group": "I-4", "property": "band gap", "method": {"name": "HSE06, without phonons or spin–orbit coupling", "program": "dft", "known_error": "In our tests HSE06 and r²SCAN disagreed on which magnets are half-metals, as on Co₂MnSi and Co₂FeSi, and we have no test of one spin's gap against measurement."}, "notes": ["HSE06 exaggerates a metal's splitting of the spins, and can make a half-metal of one that really has no such gap, or no moments.", "The calculation keeps the crystal's symmetry, so it could miss a gap that needs orbitals or charges to order, or atoms to pair.", "The remaining notes are on the crystal's structure and ground state.", "r²SCAN can give a metal moments that are too large, or that the real one lacks, and can choose the wrong order."], "caution": "The crystal's structure or ground state is in some doubt; see the notes after the results.", "structure": {"cell": {"a": 7.589, "c": 7.732}, "sites": [["K", "2a", 0, 0, 0], ["K", "8g", 0.1173, 0.2413, 0.6339], ["Cd", "2c", 0, 0.5, 0.25], ["F", "8g", 0.0618, 0.3468, 0.9731], ["F", "8g", 0.0771, 0.2108, 0.2961]], "relaxed_in": "r²SCAN", "starting_structure": "a calculated one from the Alexandria database"}, "values": {"band_gap_eV": 0.0, "gap_of_one_spin_eV": 7.32, "sizes_of_the_largest_moments_within_atomic_spheres_μB": {"F": 0.25}}, "ground_state": {"method": "r²SCAN", "program": "dft", "energy_above_hull_meV_per_atom": 43, "band_gap_eV": 0.0, "magnetic_order": "ferromagnetic", "kind_of_order_is_decided_in_this_method": false}, "notes_on_the_results": {"notes": ["It is a half-metal in HSE06: the majority spin has a gap of 7.32 eV, with the Fermi level about 0.8 eV above the gap's lower edge.", "In r²SCAN it is a half-metal too.", "The remaining notes are on the crystal's structure and ground state.", "The magnetic order is undecided, since the lowest states are too close to rank with confidence.", "The ground state's Fermi level lies less than 0.1 eV below a gap of about 5.9 eV, with 1 hole between them for every 14 atoms. The crystal's carriers and moments are those of holes in its anions' p bands. A functional without exact exchange spreads such holes too far, and so can a hybrid on the same symmetric structure. A real crystal would probably trap them, on single anions or in bonds between two, and not be a magnetic metal."]}, "run_times": {"this_property": ["HSE06 single point with band energies (14 atoms, 4×4×4 k-mesh, bands at 1 k-point, spin-polarised): 60 s on 16 vCPUs (Intel Xeon)."]}}